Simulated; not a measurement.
{"formula": "Si2Se3S", "space_group": "Cm", "property": "a calculation that gave no result", "of": {"calculation": "a switching path"}, "method": {"name": "a switching path, for the crystal as relaxed in r²SCAN+rVV10", "program": "The DFT code for the ground state"}, "notes": ["The remaining notes are on the crystal's structure and ground state.", "The gap in r²SCAN+rVV10 is typically 20 to 30% too narrow, by our tests."], "structure": {"cell": {"a": 11.293, "b": 5.759, "c": 5.856, "beta": 121.02}, "sites": [["Si", "4b", 0, 0.2467, 0], ["Se", "2a", 0.1249, 0, 0.3472], ["Se", "2a", 0.3727, 0, 0.0863], ["Se", "2a", 0.6225, 0, 0.9012], ["S", "2a", 0.8865, 0, 0.6876]], "relaxed_in": "r²SCAN+rVV10", "starting_structure": "a calculated one from the Open Quantum Materials Database"}, "ground_state": {"method": "r²SCAN+rVV10", "program": "dft", "energy_above_hull_meV_per_atom": 17, "magnetic_order": "none"}, "notes_on_the_results": {"notes": ["The polarisation would be the change from a reference, a non-polar structure halfway to the reversed crystal, and each one that DFT was given couldn't be relaxed, or changed too far as it relaxed. The search found only far references, which take a large shear, or a shift of over 1.2 Å for some atom or 0.56 Å as a root mean square. A real crystal may well not switch by so long a route."]}, "run_times": {"this_calculation": ["The learned potential PET-OMat, screening of polarisation-switching paths (6 atoms, 2 paths): 13 s on 4 vCPUs (Intel Xeon).", "r²SCAN+rVV10 relaxation, 2 runs (6 atoms, 60 k-points): 20 s (13 steps) and 27 s (19 steps) on 4 vCPUs (AMD EPYC).", "r²SCAN+rVV10 relaxation, 6 runs (6 atoms): from 9 s (320 k-points, 5 steps) to 20 s (7×7×7 k-mesh, 18 steps) on 16 vCPUs (AMD EPYC), summing to 86 s.", "r²SCAN+rVV10 single point, 2 runs (6 atoms, 768 k-points): 6 s each on 16 vCPUs (AMD EPYC).", "Together these used 30 vCPU-minutes."]}}